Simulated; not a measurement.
{"formula": "Cs3Mn2I8", "space_group": "R-3m", "property": "magnetic ordering temperature, exchange couplings and magnons", "method": {"name": "r²SCAN linear response, with a classical Monte Carlo", "program": "The DFT code and UppASD 6.0.2", "known_error": "For each of ten metals of 3d elements in our tests, it gave too high an ordering temperature, by a factor of up to two, and for SrFeO₃ by four."}, "notes": ["These values belong to the calculated collinear order, which may well not be the real one, and another order would have others.", "The spins are turned slightly, with all the electrons free to relax, and the energy is mapped on E = −Σ J e·e over pairs of unit vectors, so a positive J favours parallel spins.", "The response is on a k-mesh of 196 points, with 142 empty bands and a smearing of 0.1 eV.", "The response leaves out the U with which the crystal was relaxed.", "The model leaves out anisotropy, which can hold a collinear order against a small gain.", "The Curie–Weiss temperature is much rougher than an ordering temperature, and can have the wrong sign where couplings compete.", "A coupling's neighbours are the number of such pairs that an atom of its first site has, on average.", "The values leave out spin–orbit coupling.", "The remaining notes are on the crystal's structure and ground state.", "r²SCAN+U+rVV10 can choose the wrong magnetic order, or give one to a crystal that really has none."], "caution": "Some of these results are doubtful; see the notes after them.", "values": {"curie_temperature_K": null, "mean_field_temperature_K": null, "curie_weiss_temperature_K": 163, "model_keeps_the_order": false, "magnon_bandwidth_meV": null, "mean_spins_with_what_they_induce_μB": {"Mn": 4.49}, "chief_couplings": [{"pair": "Mn–Mn", "distance_Å": 6.23, "neighbours": 1, "J_meV": -0.39}, {"pair": "Mn–Mn", "distance_Å": 6.45, "neighbours": 3, "J_meV": 0.03}, {"pair": "Mn–Mn", "distance_Å": 8.03, "neighbours": 6, "J_meV": 7.43}]}, "structure": {"cell": {"a": 8.031, "c": 32.148}, "sites": [["Cs", "3a", 0, 0, 0], ["Cs", "6c", 0, 0, 0.2061], ["Mn", "6c", 0, 0, 0.4031], ["I", "6c", 0, 0, 0.3206], ["I", "18h", 0.1592, 0.8408, 0.1046]], "relaxed_in": "r²SCAN+U+rVV10 (U = 1.7 eV on Mn)", "starting_structure": "a calculated one from the Alexandria database"}, "ground_state": {"method": "r²SCAN+U+rVV10", "program": "dft", "energy_above_hull_meV_per_atom": 76, "magnetic_order": "ferromagnetic", "kind_of_order_is_decided_in_this_method": false}, "notes_on_the_results": {"notes": ["An oxide or a halide without a gap is often a false metal, whose couplings can be far from the real crystal's.", "In this calculation it is a metal.", "All of one atom's couplings add up to: Mn +42.2 meV. The model fades them out between 7 and 14 Å, and each sum is of the faded ones, though the chief couplings are given whole.", "Cooled in UppASD, the model ends in another collinear order, 0.29 meV per spin below this order. That gain is 1.3% of the cooled state's energy. In that state the Mn–Mn pairs at 6.23 Å that are parallel in this order have a mean cosine of −1.00, and the Mn–Mn pairs at 10.17 Å that are parallel in this order have a mean cosine of −1.00.", "In a classical Monte Carlo (UppASD) the cooled state orders at 96 K, against 165 K in mean field. Since that state isn't the collinear order that was calculated, neither of its temperatures is given as a value. In one direction its order has next to no stiffness, since its layers or chains are hardly coupled or since couplings cancel, and a lone layer or chain of such spins never quite orders. So the Monte Carlo's figure is only an estimate: the temperature at which the order spreads across the finite sample that was simulated, or across one of its layers. Whether and where the real crystal orders would depend on its anisotropy and on quantum fluctuations, which are left out.", "The remaining notes are on the crystal's structure and ground state.", "The magnetic order is undecided, since the lowest states are too close to rank with confidence.", "The Mn ions lie on a symmetry axis and, by a rough count from the net moment, may have their d level partly filled. Uniform strains that split it led to no clearly lower state, but no run started from a Jahn–Teller distortion that alternates from ion to ion. So r²SCAN+U+rVV10 could have missed a gap that needs such a distortion, or an order of the orbitals or charges.", "The crystal comes out as a metal with its U, which suits insulators: a U favours moments, and an order of charges or orbitals that would open a gap can be missed.", "Spin–orbit coupling takes the ground state's density of states at the Fermi level from 0.54 to 0.41 per eV per atom."]}, "run_times": {"this_property": ["r²SCAN single point (13 atoms, 36 k-points, spin-polarised, light settings): 74 s on 4 vCPUs (Intel Xeon).", "r²SCAN single point with exchange couplings (13 atoms, 196 k-points, spin-polarised): 13 min on 16 vCPUs (Intel Xeon).", "UppASD, classical Heisenberg Monte Carlo temperature scan with the model's ground state (2 spins and 37 couplings per cell, supercells of some thousands of spins): 55 s on 16 vCPUs (AMD EPYC).", "Together these used 3.8 vCPU-hours."]}}